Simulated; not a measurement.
{"formula": "Co3O4", "space_group": "Fd-3m", "property": "relaxed structure and ground state", "method": {"name": "MS2", "program": "VASP 6.6.1", "in_general": "The crystal is relaxed with density functional theory in VASP, a plane-wave PAW code, using MS2, a meta-GGA functional, with spin. DFT starts from a learned potential's guess (PET-MAD or PET-OMat) where that lies near the starting structure, and from the starting structure too where the guess goes far. A few collinear magnetic orders are tried wherever a moment survives, and the relaxation keeps the starting symmetry unless such an order lowers it. All this is at 0 K, for perfectly ordered crystals, without zero-point energy, spin–orbit coupling, a Hubbard U or long-range dispersion forces. VASP gives the energies, forces and stresses, and our own optimiser moves the atoms and the cell, with the stress corrected for the finite cutoff. In our tests, runs on one structure settled in states up to 0.17 eV per atom apart, and volumes were up to 8% too small."}, "structure": {"origin_choice": 2, "cell": {"a": 8.065}, "sites": [["Co", "8a", 0.125, 0.125, 0.125], ["Co", "16d", 0.5, 0.5, 0.5], ["O", "32e", 0.2636, 0.2636, 0.2636]], "relaxed_in": "MS2", "starting_structure": "a measured one from the Crystallography Open Database", "before_relaxation": {"space_group": "Fd-3m", "origin_choice": 2, "cell": {"a": 8.082}, "sites": [["Co", "8a", 0.125, 0.125, 0.125], ["Co", "16d", 0.5, 0.5, 0.5], ["O", "32e", 0.2627, 0.2627, 0.2627]]}}, "values": {"volume_Å3_per_atom": 9.37, "density_g_per_cm3": 6.1, "formation_energy_eV_per_atom": -1.466, "band_gap_eV": 1.83, "least_direct_gap_eV": 1.89, "magnetic_order": "antiferromagnetic", "net_spin_moment_μB_per_formula_unit": 0.0, "largest_atomic_spin_moment_μB": 2.32}, "measured": ["Measured at 301 K: a = 8.082 Å (Physics and Chemistry of Minerals 17, 168, 1990; COD 9005887). The relaxed volume is 0.6% smaller. In the measured cell, the relaxed fractional coordinates put every atom within 0.02 Å of its measured place."], "notes_on_the_results": {"notes": ["Relaxed Co₃O₄: space group Fd-3m, 14 atoms in the primitive cell, 9.37 Å³ per atom, 6.10 g/cm³", "Neighbours: Co1 has 4 O at 1.94 Å [CoO₄ tetrahedron]. Co2 has 6 O at 1.91 Å [CoO₆ octahedron, angles 83 to 97°]. O has 4 Co (3 at 1.91 and 1 at 1.94 Å). The shortest Co–Co distance is 2.85 Å.", "Formation energy: −1.466 eV per atom, from ferromagnetic fcc Co (space group Fm-3m, not its usual form) and O₂ molecules.", "Magnetism: antiferromagnetic, with no net moment. Spins are opposed in 3/4 of the Co1–Co1 pairs at 3.49 Å. The spins form (111) layers 1.2 to 3.5 Å apart, two up and two down. The moments within atomic spheres, whose radii are about 0.4 of each atom's shortest bond and so grow with it, are Co1 ±2.32, O ±0.04 μB.", "This is the lowest state found from 11 collinear starts. On the structure relaxed from parallel spins, rougher runs with fewer k-points give the states these energies in meV per magnetic atom, by the share of Co1–Co1 pairs that are opposed: this order (3/4 at 3.49 Å), −20; all at 3.49 Å, −19.1; half at 3.49 Å, −14.5; 1/4 at 3.49 Å, −1.6; parallel, 0. With the full k-points, and relaxed only where that promised a gain, this state lies 24 meV per magnetic atom below parallel spins. Relaxing this order promised next to no gain, so its structure is the one to which the parallel start relaxed. The list leaves out the state without moments, which lies at +2184. The atoms that count as magnetic here are 1/3 of the Co.", "Band gap (MS2): 1.83 eV, indirect. The least direct gap is 1.89 eV. That is in the zone of the magnetic cell, which is twice as large as the crystal's primitive cell and folds its bands."]}, "run_times": {"this_calculation": ["VASP, MS2 single point, 13 runs (light settings): from 94 s (14 atoms, 3×3×3 k-mesh) to 3.8 h (14 atoms, 5×5×5 k-mesh, spin-polarised) on 4 vCPUs, summing to 14 h.", "VASP, MS2 single point, 3 runs (spin-polarised): from 3.8 min (14 atoms, 6×6×6 k-mesh) to 19 min (28 atoms, 108 k-points) on 16 vCPUs, summing to 28 min.", "The learned potential PET-OMat, finite-difference Hessian to precondition DFT's relaxation (14 atoms): 11 s on 4 vCPUs (AMD EPYC).", "VASP, MS2 relaxation (14 atoms, 4×4×4 k-mesh, spin-polarised, 3 steps): 7.9 min on 16 vCPUs (AMD EPYC).", "VASP, MS2 single point with band energies (28 atoms, 108 k-points, bands at 146 k-points, spin-polarised): 1.7 h on 16 vCPUs (AMD EPYC).", "Together these used 92 vCPU-hours."]}}